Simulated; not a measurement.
{"formula": "RbH2PO4", "space_group": "I-42d", "property": "relaxed structure and ground state", "method": {"name": "vdW-DF2", "program": "VASP 6.6.1", "in_general": "The crystal is relaxed with density functional theory in VASP, a plane-wave PAW code, using vdW-DF2, a nonlocal van der Waals functional, with spin. DFT starts from a learned potential's guess (PET-MAD or PET-OMat) where that lies near the starting structure, and from the starting structure too where the guess goes far. A few collinear magnetic orders are tried wherever a moment survives, and the relaxation keeps the starting symmetry unless such an order lowers it. All this is at 0 K, for perfectly ordered crystals, without zero-point energy, spin–orbit coupling or a Hubbard U. VASP gives the energies, forces and stresses, and our own optimiser moves the atoms and the cell, with the stress corrected for the finite cutoff.", "caveats": ["In the real crystal, the H of each of the shortest hydrogen bonds lies in one of two places at random. Here it lies midway between them."]}, "structure": {"cell": {"a": 7.662, "c": 7.39}, "sites": [["Rb", "4a", 0, 0, 0], ["H", "8d", 0.3625, 0.25, 0.125], ["P", "4b", 0, 0, 0.5], ["O", "16e", 0.0909, 0.6417, 0.871]], "relaxed_in": "vdW-DF2", "starting_structure": "a calculated one from the Materials Project", "before_relaxation": {"space_group": "I-42d", "cell": {"a": 7.63, "c": 7.481}, "sites": [["Rb", "4a", 0, 0, 0], ["H", "8d", 0.3651, 0.25, 0.125], ["P", "4b", 0, 0, 0.5], ["O", "16e", 0.0918, 0.6406, 0.8681]]}}, "values": {"volume_Å3_per_atom": 13.56, "density_g_per_cm3": 2.79, "formation_energy_eV_per_atom": -1.818, "band_gap_eV": 5.05, "least_direct_gap_eV": 5.09, "magnetic_order": "none"}, "notes_on_the_results": {"notes": ["Relaxed RbH₂PO₄: space group I-42d, 16 atoms in the primitive cell, 13.56 Å³ per atom, 2.79 g/cm³", "Neighbours: Rb has 8 O (4 at 2.99 and 4 at 3.08 Å). H has 2 O at 1.22 Å (177° apart). P has 4 O at 1.57 Å. O has 1 H at 1.22 Å, 1 P at 1.57 Å and 2 Rb at 2.99 and 3.08 Å.", "Formation energy: −1.818 eV per atom, from bcc Rb (space group Im-3m), H₂ molecules, black P (space group Cmce; measured enthalpies start from red P or else from white P, which lies higher) and O₂ molecules.", "Magnetism: no moments survive from a start with parallel spins.", "Band gap (vdW-DF2): 5.05 eV, indirect, from a point near k = (0.31, 0.31, 0) to Γ. The least direct gap is 5.09 eV, at Γ. Here k is in the reciprocal axes of the conventional cell."]}, "run_times": {"this_calculation": ["The learned potential PET-MAD, first guess at the structure, which DFT may not use (16 atoms): 11 s on 4 vCPUs (AMD EPYC).", "VASP, vdW-DF2 single point, 2 runs (16 atoms): 31 s (3×3×3 k-mesh, spin-polarised, light settings) and 51 s (5×5×5 k-mesh) on 32 vCPUs (AMD EPYC).", "The learned potential PET-OMat, finite-difference Hessian to precondition DFT's relaxation (16 atoms): 9 s on 4 vCPUs (Intel Xeon).", "VASP, vdW-DF2 relaxation (16 atoms, 3×3×3 k-mesh, 4 steps): 90 s on 32 vCPUs (AMD EPYC).", "VASP, vdW-DF2 single point with band energies (16 atoms, 45 k-points, bands at 47 k-points): 53 s on 32 vCPUs (Intel Xeon).", "Together these used 2.0 vCPU-hours."]}}